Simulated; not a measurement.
{"series": "Core levels after adsorption of the compounds SiX4 on bare Ru(0001)", "what_changes": "the ligands", "about": "These values are gathered from the members' own records, and the series may have further members that aren't given here. A pair of members is compared in the methods that have both. The methods disagree on it if two put it in opposite orders, each by more than any stated margin, and it's otherwise too close to tell if one is within that margin. Signs are counted likewise. A percentage is null where the mean size is within the margin. Agreement between methods doesn't show that they're right.", "quantities": [{"quantity": "Si 2p3/2 binding energy from the Fermi level, in eV", "methods_and_checks": ["Plane-wave PAW DFT in VASP 6.6.1, as the difference of total energies with and without a core hole, corrected on a surface for the hole's periodic images. Each functional takes the same structure, which r²SCAN+rVV10 in our DFT code relaxed, mostly from a learned potential's proposal. Each element's binding energies are tied to one measured line, so the functionals' agreement on their size shows little, and it's their changes between members that test them. The runs have a frozen core, and on our test molecules r²SCAN's 2p shifts of Al, Si, P and S were on average 6 to 7% larger than all-electron PySCF's, by up to 0.6 eV, and some metals' were off by as large a share or more. A small shift whose initial- and final-state parts nearly cancel can be off by a larger one. A member with unlike atoms of an element gives the sort that its note names. Unless the quantity names an element, that atom can be of another element from one member to the next, as the one that binds comes first. Outside metals each face has its own zero, its vacuum level, so a change of binding energy between faces includes that of their potentials, and spectra wouldn't show it as it stands. Members can differ in their site and coverage, and their own records have the known errors."], "members": [{"member": "SiCl4", "note": "2p3/2 of Si in SiCl4, bonded to 4 Cl; its sort is unchecked against measurements", "r²SCAN": 103.34, "RPBE": 103.02, "PBEsol": 103.01}, {"member": "SiBr4", "note": "2p3/2 of Si in SiBr4, bonded to 4 Br; its sort is unchecked against measurements", "r²SCAN": 101.73, "RPBE": 101.56, "PBEsol": 101.64}, {"member": "Si(OEt)4", "note": "2p3/2 of Si in Si(OEt)4, bonded to 4 O; its own record has a doubt; its sort is unchecked against measurements. With a hole in every cell the work function is under 2 eV, so the species probably draws too many electrons.", "r²SCAN": 103.53, "RPBE": 103.32, "PBEsol": 103.19}], "agreement": {"margin": 0.1, "all methods": {"on_each_member's_sign": {"agree": 3, "disagree": 0}, "on_each_pair's_order": {"agree": 3, "disagree": 0}}, "RPBE against r²SCAN": {"on_each_member's_sign": {"agree": 3, "disagree": 0}, "on_each_pair's_order": {"agree": 3, "disagree": 0}, "mean_difference": -0.233, "mean_absolute_difference_as_percent_of_the_mean_size": 0.2, "mean_absolute_difference_in_changes_between_members_as_percent_of_their_mean_size": 8.3}, "PBEsol against r²SCAN": {"on_each_member's_sign": {"agree": 3, "disagree": 0}, "on_each_pair's_order": {"agree": 3, "disagree": 0}, "mean_difference": -0.253, "mean_absolute_difference_as_percent_of_the_mean_size": 0.2, "mean_absolute_difference_in_changes_between_members_as_percent_of_their_mean_size": 13.9}}}, {"quantity": "shift of the named atom's line from the free molecule's, in eV", "methods_and_checks": ["Plane-wave PAW DFT in VASP 6.6.1, as the difference of total energies with and without a core hole, corrected on a surface for the hole's periodic images. Each functional takes the same structure, which r²SCAN+rVV10 in our DFT code relaxed, mostly from a learned potential's proposal. Each element's binding energies are tied to one measured line, so the functionals' agreement on their size shows little, and it's their changes between members that test them. The runs have a frozen core, and on our test molecules r²SCAN's 2p shifts of Al, Si, P and S were on average 6 to 7% larger than all-electron PySCF's, by up to 0.6 eV, and some metals' were off by as large a share or more. A small shift whose initial- and final-state parts nearly cancel can be off by a larger one. A member with unlike atoms of an element gives the sort that its note names. Unless the quantity names an element, that atom can be of another element from one member to the next, as the one that binds comes first. Outside metals each face has its own zero, its vacuum level, so a change of binding energy between faces includes that of their potentials, and spectra wouldn't show it as it stands. Members can differ in their site and coverage, and their own records have the known errors."], "members": [{"member": "SiCl4", "note": "2p3/2 of Si in SiCl4, bonded to 4 Cl; counted from free SiCl4's Si bonded to 4 Cl; its sort is unchecked against measurements", "r²SCAN": -1.82, "RPBE": -2.02, "PBEsol": -1.81}, {"member": "SiBr4", "note": "2p3/2 of Si in SiBr4, bonded to 4 Br; counted from free SiBr4's Si bonded to 4 Br; its sort is unchecked against measurements", "r²SCAN": -2.88, "RPBE": -2.9, "PBEsol": -2.66}, {"member": "Si(OEt)4", "note": "2p3/2 of Si in Si(OEt)4, bonded to 4 O; counted from free Si(OEt)4's Si bonded to 4 O; its own record has a doubt; its sort is unchecked against measurements. With a hole in every cell the work function is under 2 eV, so the species probably draws too many electrons.", "r²SCAN": 1.08, "RPBE": 0.88, "PBEsol": 1.01}], "agreement": {"margin": 0.1, "all methods": {"on_each_member's_sign": {"agree": 3, "disagree": 0}, "on_each_pair's_order": {"agree": 3, "disagree": 0}}, "RPBE against r²SCAN": {"on_each_member's_sign": {"agree": 3, "disagree": 0}, "on_each_pair's_order": {"agree": 3, "disagree": 0}, "mean_difference": -0.14, "mean_absolute_difference_as_percent_of_the_mean_size": 7.3, "mean_absolute_difference_in_changes_between_members_as_percent_of_their_mean_size": 4.5}, "PBEsol against r²SCAN": {"on_each_member's_sign": {"agree": 3, "disagree": 0}, "on_each_pair's_order": {"agree": 3, "disagree": 0}, "mean_difference": 0.0533, "mean_absolute_difference_as_percent_of_the_mean_size": 5.2, "mean_absolute_difference_in_changes_between_members_as_percent_of_their_mean_size": 7.3}}}, {"quantity": "shift from the substrate's own line, of a surface atom that the species has changed, in eV", "methods_and_checks": ["Plane-wave PAW DFT in VASP 6.6.1, as the difference of total energies with and without a core hole, corrected on a surface for the hole's periodic images. Each functional takes the same structure, which r²SCAN+rVV10 in our DFT code relaxed, mostly from a learned potential's proposal. Each element's binding energies are tied to one measured line, so the functionals' agreement on their size shows little, and it's their changes between members that test them. The runs have a frozen core, and on our test molecules r²SCAN's 2p shifts of Al, Si, P and S were on average 6 to 7% larger than all-electron PySCF's, by up to 0.6 eV, and some metals' were off by as large a share or more. A small shift whose initial- and final-state parts nearly cancel can be off by a larger one. A member with unlike atoms of an element gives the sort that its note names. Unless the quantity names an element, that atom can be of another element from one member to the next, as the one that binds comes first. Outside metals each face has its own zero, its vacuum level, so a change of binding energy between faces includes that of their potentials, and spectra wouldn't show it as it stands. Members can differ in their site and coverage, and their own records have the known errors."], "members": [{"member": "SiCl4", "note": "3d5/2 of surface Ru bonded to 9 Ru, and to Cl of the species; its sort is unchecked against measurements", "r²SCAN": -0.33, "RPBE": -0.32, "PBEsol": -0.28}, {"member": "SiBr4", "note": "3d5/2 of surface Ru bonded to 9 Ru, and to Br of the species; its sort is unchecked against measurements", "r²SCAN": -0.31, "RPBE": -0.29, "PBEsol": -0.26}, {"member": "Si(OEt)4", "note": "3d5/2 of surface Ru bonded to 9 Ru, and to O of the species; its sort is unchecked against measurements", "r²SCAN": -0.24, "RPBE": -0.24, "PBEsol": -0.2}], "agreement": {"margin": 0.1, "all methods": {"on_each_member's_sign": {"agree": 3, "disagree": 0}, "on_each_pair's_order": {"agree": 0, "disagree": 0, "too_close_to_tell": 3}}, "RPBE against r²SCAN": {"on_each_member's_sign": {"agree": 3, "disagree": 0}, "on_each_pair's_order": {"agree": 0, "disagree": 0, "too_close_to_tell": 3}, "mean_difference": 0.01, "mean_absolute_difference_as_percent_of_the_mean_size": 3.4, "mean_absolute_difference_in_changes_between_members_as_percent_of_their_mean_size": null}, "PBEsol against r²SCAN": {"on_each_member's_sign": {"agree": 3, "disagree": 0}, "on_each_pair's_order": {"agree": 0, "disagree": 0, "too_close_to_tell": 3}, "mean_difference": 0.0467, "mean_absolute_difference_as_percent_of_the_mean_size": 15.9, "mean_absolute_difference_in_changes_between_members_as_percent_of_their_mean_size": null}}}]}